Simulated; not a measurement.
{"material": "amorphous Ga₆₄In₃₆ oxide", "nominal_atomic_percent": {"Ga": 25.6, "In": 14.4, "O": 60.0}, "how_its_cells_were_made": "The learned potential PET-MAD-S 1.6 cooled 6 melts of about 100 atoms (starting temperature 3100 to 3500 K) at 67 to 77 K/ps, with its pressure corrected to DFT's, to 45% of their starting temperature, and then to 300 K in a few ps. VASP, in r²SCAN+rVV10 without spin, then relaxed each glass's atoms and volume at 0 K. Springs kept the hot anions from pairing. So fast a quench leaves more disorder than a real glass has, and the composition may really crystallise or unmix.", "cell": "Number 4 of 6. One cell's values scatter about the glass's.", "atoms_in_the_cell": {"Ga": 25, "In": 15, "O": 60}, "structure": {"method": "A learned potential's quench, last relaxed in r²SCAN+rVV10 by our DFT code.", "cubic_cell_side_angstrom": 10.889, "positions_angstrom": {"Ga": [[0.42, 5.17, 10.36], [1.42, 2.62, 0.41], [5.75, 8.8, 1.5], [7.01, 5.21, 3.96], [1.65, 4.71, 2.36], [10.6, 1.62, 9.37], [7.96, 6.71, 8.2], [4.42, 1.79, 5.99], [0.76, 7.98, 1.75], [8.82, 9.45, 2.62], [6.91, 2.35, 2.42], [5.03, 7.84, 4.52], [1.5, 7.56, 9.36], [9.88, 8.38, 10.33], [4.16, 9.42, 9.55], [2.78, 10.5, 1.21], [7.36, 1.81, 7.82], [5.85, 10.62, 4.02], [1.74, 8.14, 5.24], [0.15, 5.68, 7.07], [8.28, 8.85, 5.42], [6.08, 9.96, 6.93], [0.58, 3.43, 5.1], [5.64, 4.27, 7.79], [8.57, 4.16, 6.44]], "In": [[4.5, 1.84, 10.02], [3.81, 4.8, 4.66], [9.6, 9.89, 7.78], [4.53, 7.1, 7.46], [3.83, 2.18, 2.51], [8.14, 3.52, 10.25], [8.12, 6.31, 0.9], [10.1, 6.32, 4.0], [2.05, 0.17, 7.49], [5.22, 4.9, 1.27], [2.5, 3.79, 8.05], [1.0, 10.74, 4.04], [7.69, 0.27, 10.66], [9.04, 0.99, 5.05], [9.94, 1.91, 2.11]], "O": [[1.22, 5.79, 8.66], [8.5, 7.19, 9.92], [3.97, 2.73, 4.52], [6.2, 3.95, 2.93], [7.65, 10.31, 4.22], [0.23, 1.68, 4.76], [4.05, 5.04, 6.82], [0.88, 4.0, 6.82], [7.35, 9.78, 1.42], [5.39, 8.96, 8.27], [6.25, 0.98, 9.36], [7.6, 0.01, 7.17], [6.2, 6.12, 8.14], [8.88, 8.04, 3.9], [5.02, 0.04, 5.69], [10.07, 10.82, 2.87], [3.24, 7.86, 9.03], [1.01, 2.99, 9.43], [5.33, 6.15, 4.02], [9.29, 5.46, 7.65], [3.36, 0.08, 9.07], [9.81, 10.03, 5.7], [6.29, 8.49, 5.72], [1.84, 4.52, 0.44], [5.76, 2.52, 6.93], [2.73, 0.34, 2.9], [8.46, 8.16, 7.16], [8.7, 2.35, 6.55], [0.52, 7.03, 10.83], [6.85, 4.89, 0.07], [1.87, 9.89, 5.83], [9.76, 8.32, 1.36], [0.14, 8.58, 8.76], [9.69, 4.68, 0.1], [5.65, 1.07, 2.86], [7.35, 3.72, 8.33], [1.74, 9.14, 0.7], [0.14, 0.53, 8.01], [5.16, 2.74, 0.92], [8.42, 5.66, 2.85], [8.44, 2.28, 3.52], [10.88, 1.37, 0.3], [0.43, 6.97, 5.79], [9.1, 9.98, 9.84], [4.5, 9.76, 0.46], [8.02, 2.0, 0.95], [1.74, 4.62, 4.29], [1.21, 8.65, 3.52], [0.89, 2.95, 2.24], [3.5, 7.55, 5.58], [2.88, 1.43, 0.52], [0.62, 6.25, 2.48], [6.04, 7.04, 1.3], [8.79, 1.76, 9.27], [9.92, 4.54, 5.1], [3.54, 4.54, 2.45], [4.29, 3.71, 9.11], [5.05, 9.12, 3.22], [7.13, 4.99, 5.74], [2.88, 1.96, 6.97]]}}, "density": {"method": "The volume that VASP's r²SCAN+rVV10 gave after the learned potential's quench.", "known_error": "It was 4% from the measured density (root mean square) in 45 oxide glasses and dense films.", "g_per_cm3": 5.69}, "thermal_conductivity": {"method": "Calculated by the harmonic theory of Allen and Feldman, in r²SCAN+rVV10 without spin, by our plane-wave PAW DFT code. That relaxed the cell's atoms again at its volume, to 0.003 eV/Å, and found its force constants by perturbation theory, at 500 eV and Γ. They were interpolated to 4×4×4 wavevectors, with the long-ranged forces of the Born charges. A mode's diffusivity sums its couplings to the others by the heat flux, and we gave that sum's delta function a Gaussian's standard deviation of 1 meV, which is four spacings of the lower half of the modes. The modes have Bose–Einstein statistics, and the structure is frozen at every temperature. Anharmonicity, the long free paths of sound waves, any electrons' heat and a film's interfaces are left out.", "known_error": "It usually reads low, and it failed its check on films. For about 55 bulk oxide glasses at room temperature, it gave a median 0.8 of the measured value, and 0.65 to 1.1 for eight in ten. About a quarter of those were measured as diffusivities, which we multiplied by our own heat capacities. For 19 oxide and nitride films the median was 0.8 too, but that range was 0.5 to 1.6, and it predicted the changes between one laboratory's films no better than assuming none. In–Zn and In–Ga–Zn oxides read 0.45 to 0.75, and no oxide of Hf or Zr could be checked. Other temperatures are nearly unchecked, and the cold values can be much lower still, as Si₃N₄'s was at 100 K.", "at_300_k_w_per_m_k": 0.775, "along_x_y_and_z_at_300_k_w_per_m_k": [0.745, 0.786, 0.795], "by_temperature_w_per_m_k": {"100 K": 0.448, "150 K": 0.582, "200 K": 0.671, "250 K": 0.732, "300 K": 0.775, "400 K": 0.828, "500 K": 0.858, "600 K": 0.875}}, "dielectric_response": {"method": "Perturbation theory in r²SCAN+rVV10 by our DFT code, on a shifted 2×2×2 mesh, with the ions' part from the harmonic modes at Γ. One soft mode can dominate that part in a cell.", "known_error": "These weren't themselves checked against measurements. In 356 oxide cells both constants were a median 2% above those of a method in VASP, whose static constant erred by about 25% against measured oxides. That one was 1.6 to 1.8 times too high for five of nine films with much La or Zr, and only 0.4 to 0.6 of the four highest measured constants, those of Nb₂O₅, SrTa₂O₆, LaLuO₃ and a bismuth borate.", "electronic_dielectric_constant": 3.82, "static_dielectric_constant": 12.3, "mean_born_charges_e": {"Ga": 2.92, "In": 3.21, "O": -2.02}}, "run_times": ["r²SCAN+rVV10 relaxation, perturbation theory with a field and Allen–Feldman sums in our DFT code (100 atoms): 627 s on 16 vCPUs (AMD EPYC)."]}